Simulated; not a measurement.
{"formula": "CaTi2O2(PO4)2", "space_group": "Fdd2", "property": "dielectric response", "method": {"name": "r²SCAN perturbation theory, at 0 K", "program": "dft", "known_error": "In our tests against measurements, in r²SCAN, electronic permittivities under 5, in transition metals' compounds, were typically 10% off (4 crystals), and static ones from 20 to 40 were 16% off (20, mostly measured at room temperature)."}, "notes": ["The indices and the reflectance, at normal incidence, hold well below the gap and above the vibrations, and the polarisability is by Clausius and Mossotti's relation. A single permittivity is a mean over directions, and the single index and the reflectance follow from the mean electronic permittivity. The principal indices are listed lowest first, and the birefringence is their spread.", "Tensors have x along a and y in the plane of a and b, and a Born tensor is that of the atom at its site's listed position, with a row for each direction of the field. An element's sites are numbered in the structure's order.", "The listed frequencies are harmonic, at Γ and transverse, with each degenerate set given once. Stability away from Γ wasn't calculated.", "The static permittivity is for a cell that keeps its shape, so it leaves out any part from a piezoelectric strain.", "The remaining notes are on the crystal's structure and ground state.", "In a wide-gap oxide of Ti, V, Nb, Ta, Mo or W, the gap in r²SCAN is typically 0 to 15% below the measured edge of absorption, by our tests."], "values": {"static_permittivity": 22.4, "electronic_permittivity": 3.84, "ionic_permittivity": 18.5, "refractive_index": 1.96, "principal_refractive_indices": [1.847, 1.972, 2.057], "birefringence": 0.21, "reflectance_below_the_gap": 0.105, "electronic_polarisability_Å3_per_formula_unit": 19.8, "static_permittivity_tensor": [[17.6, 0, 0], [0, 26.2, 0], [0, 0, 23.3]], "electronic_permittivity_tensor": [[4.23, 0, 0], [0, 3.41, 0], [0, 0, 3.89]], "born_charges_e": [{"site": "Ca", "mean": 2.6, "tensor": [[2.69, -0.03, 0], [-0.02, 2.47, 0], [0, 0, 2.65]]}, {"site": "Ti", "mean": 5.37, "tensor": [[6.64, 0.67, 1.61], [-0.63, 3.97, -0.03], [0.93, 0.64, 5.51]]}, {"site": "P", "mean": 4.05, "tensor": [[3.61, 0.2, -0.9], [-0.01, 4.35, 0.05], [-0.53, 0.04, 4.17]]}, {"site": "O1", "mean": -2.59, "tensor": [[-4.39, -0.19, 2.15], [-0.06, -1.14, 0.04], [2.13, 0.07, -2.24]]}, {"site": "O2", "mean": -2.08, "tensor": [[-1.45, 0.25, 0.8], [0.36, -1.89, -0.88], [0.77, -0.79, -2.89]]}, {"site": "O3", "mean": -2.09, "tensor": [[-1.7, -0.33, -0.99], [-0.37, -1.79, -0.74], [-0.88, -0.68, -2.78]]}, {"site": "O4", "mean": -1.96, "tensor": [[-1.94, 0.64, 0.04], [0.7, -2.43, 0.42], [0.06, 0.34, -1.51]]}, {"site": "O5", "mean": -2.0, "tensor": [[-2.12, -0.82, 0.12], [-0.77, -2.3, 0.46], [0, 0.4, -1.58]]}], "infrared_active_frequencies_cm-1": [59, 83, 99, 101, 105, 109, 137, 165, 176, 188, 194, 199, 201, 203, 210, 225, 238, 247, 248, 251, 257, 261, 270, 270, 273, 285, 294, 308, 312, 312, 334, 340, 352, 356, 401, 407, 448, 466, 475, 488, 517, 534, 557, 559, 582, 597, 606, 613, 618, 620, 650, 662, 919, 976, 978, 980, 990, 998, 1007, 1026, 1026, 1027, 1043, 1092, 1139], "permittivity_that_each_adds": [4.95, 0.02, 0.0, 0.04, 0.01, 2.74, 0.23, 0.02, 0.0, 0.37, 0.62, 0.03, 0.36, 0.0, 0.47, 0.67, 0.01, 0.55, 0.0, 0.02, 1.08, 0.45, 0.09, 0.33, 0.83, 0.14, 0.21, 0.01, 0.75, 0.53, 0.73, 0.09, 0.07, 0.02, 0.0, 0.01, 0.03, 0.02, 0.06, 0.05, 0.01, 0.03, 0.0, 0.1, 0.02, 0.05, 0.02, 0.01, 0.0, 0.0, 0.73, 0.25, 0.0, 0.14, 0.05, 0.0, 0.0, 0.19, 0.01, 0.18, 0.0, 0.02, 0.09, 0.0, 0.0], "other_optical_frequencies_cm-1": [79, 171, 193, 199, 227, 236, 247, 273, 306, 321, 332, 438, 484, 522, 538, 599, 612, 927, 978, 1004, 1058, 1083], "highest_polar_longitudinal_frequency_cm-1": 1143}, "structure": {"cell": {"a": 11.732, "b": 16.102, "c": 7.223}, "sites": [["Ca", "8a", 0, 0, 0], ["Ti", "16b", 0.1152, 0.1201, 0.6108], ["P", "16b", 0.0002, 0.2081, 0.9953], ["O", "16b", 0.0001, 0.4171, 0.9955], ["O", "16b", 0.0117, 0.15, 0.828], ["O", "16b", 0.0141, 0.3482, 0.6659], ["O", "16b", 0.1045, 0.2347, 0.4766], ["O", "16b", 0.1071, 0.2631, 0.0139]], "relaxed_in": "r²SCAN", "starting_structure": "a calculated one from the Materials Project"}, "ground_state": {"method": "r²SCAN", "program": "dft", "energy_above_hull_meV_per_atom": 44, "magnetic_order": "none"}, "notes_on_the_results": {"notes": ["Of the 18.5 that the ions add to the mean permittivity, 4.95 comes from the vibration at 59 cm⁻¹ (kinetic energy 81% Ca) and 2.74 from that at 109 cm⁻¹ (50% O and 39% Ca). The polar vibrations' mean frequency, weighted by what each adds and taken over inverse squares, is 102 cm⁻¹.", "The lowest optical vibration's kinetic energy is 81% Ca, and the highest one's 60% O and 40% P."]}, "run_times": {"this_property": ["r²SCAN DFPT Γ-point phonons, permittivity and Born charges with their ground state (30 atoms, 32 k-points, further k-points of its own for the field's response): 2.9 min on 16 vCPUs (Intel Xeon).", "r²SCAN DFPT Γ-point phonons with their ground state (30 atoms, 135 k-points): 4.2 min on 16 vCPUs (Intel Xeon).", "Together these used 1.9 vCPU-hours."]}}